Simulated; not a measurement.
{"formula": "In2HfF6", "space_group": "P-3m1", "property": "orbital make-up of the electronic states", "method": {"name": "r²SCAN+rVV10, with Löwdin's projections of the states", "program": "our DFT code", "known_error": "In our tests on 61 crystals, our DFT code and VASP agreed within 0.05 eV on a centre and 1 point on a share nine times in ten, but another choice of orbitals often changes a share by 10 to 60% of itself, and typically moves a centre by 0.1 eV, or by 0.3 for an early metal's d and 0.7 for a metal's p."}, "notes": ["Our DFT code projects the states on free atoms' orbitals, made orthogonal by Löwdin's method, and our own script averages over energy, so counts and shares are approximate.", "A shell's centre is the mean energy of the middle 80% of its filled states, over all its element's atoms, and its marks are the means around their 10% and 90% points. Its count includes its share of the bonds, so a formally empty shell has one too.", "What a shell has below the lowest energy that is counted, as in the 2s bands of N, O and F, is left out, so its count can be short.", "Energies are from the valence-band top, and states are counted down to −12 eV, or −17 for In 5s. A shell may have gaps between its marks, so its centre is a mean and needn't be a level. Weight in a distant band can pull a mark far out, and the centre too.", "The shares of the highest filled and the lowest empty state are means over any states that are degenerate with them. Those within 0.3 eV can differ, since a flatter band nearby can outweigh that state.", "The rest of the states lies in shells that aren't named, such as most elements' outer s, or in no orbital, as between the atoms. Most metals' empty p shells aren't projected on, so their neighbours' counts and shares take in part of that weight.", "These states are calculated without spin–orbit coupling, which would split Hf 5d and In 5p.", "The remaining notes are on the crystal's structure and ground state.", "The gap of a halide in r²SCAN+rVV10 is typically 25 to 35% too narrow, by our tests."], "caution": "The crystal's structure or ground state is in some doubt; see the notes after the results.", "structure": {"cell": {"a": 6.083, "c": 4.861}, "sites": [["In", "2d", "1/3", "2/3", 0.5746], ["Hf", "1a", 0, 0, 0], ["F", "6i", 0.1567, 0.8433, 0.234]], "relaxed_in": "r²SCAN+rVV10", "starting_structure": "a calculated one from the Alexandria database"}, "values": {"filled_shells": {"In 5s": {"electrons_per_atom": 1.7, "centre_eV": -1.21, "lower_mark_eV": -5.9, "upper_mark_eV": -0.1}, "In 5p": {"electrons_per_atom": 0.5, "centre_eV": -3.73, "lower_mark_eV": -6.2, "upper_mark_eV": -0.2}, "Hf 5d": {"electrons_per_atom": 1.5, "centre_eV": -5.41, "lower_mark_eV": -6.3, "upper_mark_eV": -4.3}, "F 2p": {"electrons_per_atom": 5.6, "centre_eV": -4.43, "lower_mark_eV": -5.9, "upper_mark_eV": -3.5}}, "shares_within_0.3_eV_of_the_valence_band_top_percent": {"In 5s": 74, "F 2p": 14, "In 5p": 11, "Hf 5d": 1, "the rest": 1}, "shares_within_0.3_eV_of_the_conduction_band_bottom_percent": {"In 5p": 79, "F 2p": 5, "Hf 5d": 3, "In 5s": 1, "the rest": 12}, "shares_of_the_highest_filled_state_percent": {"In 5s": 82, "In 5p": 11, "F 2p": 7}, "shares_of_the_lowest_empty_state_percent": {"In 5p": 80, "F 2p": 4, "Hf 5d": 3, "the rest": 13}}, "ground_state": {"method": "r²SCAN+rVV10", "program": "our DFT code", "energy_above_hull_meV_per_atom": 69, "magnetic_order": "none"}, "notes_on_the_results": {"notes": ["The remaining notes are on the crystal's structure and ground state.", "Started from a learned potential's guess instead, DFT relaxes the crystal into another form, with space group P-3m1 and 20.07 Å³ per atom, which is 3 meV per atom lower.", "Another structure of this formula, one from Alexandria in space group C2/m, lies 6 meV per atom below the crystal."]}, "run_times": {"this_property": ["Our DFT code, r²SCAN+rVV10 single point with density of states (9 atoms, 5×5×5 k-mesh, 1,452-point k-mesh for the density of states): 9 s on 16 vCPUs (AMD EPYC)."]}}